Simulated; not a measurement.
{"formula": "BaCu4S3", "space_group": "Cmcm", "property": "phonon spectrum", "method": {"name": "harmonic phonons by finite displacements in r²SCAN", "program": "Our DFT code for the forces and phonopy 4.13 for the interpolation, with our own scripts for the force constants and sums", "known_error": "In our tests of r²SCAN, 11 of 136 crystals with a measured structure had an imaginary mode, and in 7 crystals whose lowest mode was at 20i to 73i cm⁻¹, VASP's lay within 9 cm⁻¹ of it."}, "notes": ["The force constants are from frozen waves at 6 distinct wavevectors, on a superlattice that is at least 7 Å across. The softest waves were calculated again with more k-points.", "The zone's boundary is listed only where a wave doubles the cell.", "A negative frequency is an imaginary one.", "Wavevectors q are in the reciprocal axes of the conventional cell. After ≡ comes the shortest equivalent one.", "The remaining notes are on the crystal's structure and ground state.", "r²SCAN puts Cu's and Ag's filled d levels too high, so such a compound's gap is typically 0.6 to 1.1 eV too narrow, and can close."], "caution": "Some of these results are doubtful; see the notes after them.", "values": {"has_imaginary_modes": true, "most_imaginary_frequency_cm-1": -24, "most_imaginary_at": "q = (0, 0, 1/2)", "highest_frequency_cm-1": 332, "optical_frequencies_at_gamma_cm-1": [-19, 16, 35, 37, 64, 65, 67, 68, 72, 74, 78, 78, 82, 85, 94, 95, 97, 99, 101, 104, 107, 115, 125, 126, 135, 139, 141, 149, 167, 179, 181, 183, 195, 224, 230, 266, 275, 277, 291, 305, 305, 307, 307, 307, 310], "frequencies_at_zone_boundary_cm-1": {"q = (0, 0, 1/2)": [-24, -24, 34, 34, 39, 39, 64, 64, 65, 65, 73, 73, 76, 76, 80, 80, 87, 87, 93, 93, 95, 95, 106, 106, 117, 117, 132, 132, 140, 140, 164, 164, 186, 186, 206, 206, 228, 228, 273, 273, 285, 285, 305, 305, 307, 307, 308, 308], "q = (1, 0, 1/2) ≡ (0, 1, 1/2)": [-22, -22, 41, 41, 42, 42, 60, 60, 67, 67, 71, 71, 78, 78, 83, 83, 89, 89, 93, 93, 98, 98, 104, 104, 112, 112, 133, 133, 137, 137, 163, 163, 184, 184, 201, 201, 219, 219, 273, 273, 293, 293, 303, 303, 303, 303, 311, 311], "q = (1/2, 1/2, 0)": [-22, -21, 29, 51, 55, 61, 64, 66, 67, 68, 69, 73, 76, 80, 87, 89, 91, 97, 100, 107, 108, 110, 125, 130, 134, 138, 139, 143, 149, 167, 170, 182, 212, 217, 220, 229, 254, 260, 264, 276, 293, 297, 303, 308, 328, 330, 331, 331], "q = (1, 0, 0) ≡ (0, 1, 0)": [-21, 18, 22, 31, 42, 42, 53, 60, 62, 62, 64, 68, 70, 72, 85, 88, 89, 92, 92, 98, 98, 99, 101, 110, 111, 125, 126, 137, 140, 144, 153, 165, 176, 184, 185, 195, 220, 235, 259, 283, 294, 298, 301, 302, 303, 304, 311, 312], "q = (1/2, 1/2, 1/2)": [9, 9, 52, 52, 56, 56, 64, 64, 65, 65, 70, 70, 79, 79, 88, 88, 89, 89, 103, 103, 107, 107, 118, 118, 139, 139, 142, 142, 168, 168, 170, 170, 210, 210, 231, 231, 255, 255, 270, 270, 295, 295, 305, 305, 327, 327, 332, 332]}, "dispersion_cm-1": {"(ζ, 0, 0)": {"ζ = 0": [-19, 0, 0, 0, 16, 35, 37, 64, 65, 67, 68, 73, 74, 78, 78, 82, 85, 94, 95, 97, 99, 101, 104, 107, 115, 125, 126, 135, 139, 141, 149, 167, 179, 181, 183, 195, 224, 230, 266, 275, 277, 291, 305, 305, 307, 307, 307, 310], "ζ = 1/6*": [-26, 19, 24, 32, 47, 50, 55, 61, 70, 71, 71, 72, 76, 81, 82, 84, 86, 90, 95, 100, 101, 109, 111, 114, 115, 129, 134, 141, 146, 161, 168, 169, 179, 188, 193, 196, 227, 231, 269, 271, 280, 289, 297, 303, 312, 313, 314, 321], "ζ = 1/2*": [-22, -21, 29, 52, 55, 56, 64, 65, 65, 68, 71, 75, 77, 80, 88, 89, 93, 97, 97, 107, 108, 111, 125, 129, 135, 137, 139, 143, 149, 167, 170, 182, 212, 217, 220, 229, 254, 260, 264, 276, 292, 297, 303, 307, 328, 330, 331, 331], "ζ = 1": [-21, 18, 22, 31, 42, 42, 53, 60, 62, 62, 64, 68, 70, 72, 85, 88, 89, 92, 92, 98, 98, 99, 101, 110, 111, 125, 126, 137, 140, 144, 153, 165, 176, 184, 185, 195, 220, 235, 259, 283, 294, 298, 301, 302, 303, 304, 311, 312]}, "(0, ζ, 0)": {"ζ = 0": [-19, 0, 0, 0, 16, 35, 37, 64, 65, 67, 68, 73, 74, 78, 78, 82, 85, 94, 95, 97, 99, 101, 104, 107, 115, 125, 126, 135, 139, 141, 149, 167, 179, 181, 183, 195, 224, 230, 266, 275, 277, 291, 305, 305, 307, 307, 307, 310], "ζ = 1/2*": [-20, 13, 19, 22, 38, 39, 43, 57, 64, 66, 68, 68, 68, 76, 79, 84, 93, 93, 96, 97, 98, 101, 102, 104, 115, 125, 126, 136, 139, 142, 151, 166, 177, 183, 184, 196, 221, 233, 262, 280, 285, 292, 303, 303, 306, 306, 310, 311], "ζ = 1": [-21, 18, 22, 31, 42, 42, 53, 60, 62, 62, 64, 68, 70, 72, 85, 88, 89, 92, 92, 98, 98, 99, 101, 110, 111, 125, 126, 137, 140, 144, 153, 165, 176, 184, 185, 195, 220, 235, 259, 283, 294, 298, 301, 302, 303, 304, 311, 312]}, "(0, 0, ζ)": {"ζ = 0": [-19, 0, 0, 0, 16, 35, 37, 64, 65, 67, 68, 73, 74, 78, 78, 82, 85, 94, 95, 97, 99, 101, 104, 107, 115, 125, 126, 135, 139, 141, 149, 167, 179, 181, 183, 195, 224, 230, 266, 275, 277, 291, 305, 305, 307, 307, 307, 310], "ζ = 1/4*": [-25, -12, 17, 27, 35, 39, 48, 55, 64, 67, 71, 74, 76, 78, 79, 81, 86, 93, 95, 96, 97, 102, 106, 107, 113, 118, 128, 137, 137, 141, 157, 166, 182, 190, 191, 198, 220, 234, 268, 275, 279, 290, 305, 305, 307, 307, 307, 309], "ζ = 1/3*": [-26, -17, 23, 32, 40, 41, 53, 58, 64, 66, 72, 72, 76, 77, 79, 82, 87, 93, 95, 95, 96, 99, 104, 106, 115, 118, 129, 136, 138, 141, 160, 166, 183, 190, 195, 208, 217, 234, 270, 275, 281, 289, 305, 306, 307, 307, 308, 309], "ζ = 1/2": [-24, -24, 34, 34, 39, 39, 64, 64, 65, 65, 73, 73, 76, 76, 80, 80, 87, 87, 93, 93, 95, 95, 106, 106, 117, 117, 132, 132, 140, 140, 164, 164, 186, 186, 206, 206, 228, 228, 273, 273, 285, 285, 305, 305, 307, 307, 308, 308]}}, "density_of_states": {"bin_width_cm-1": 20, "percent_of_modes": [1, 4, 8, 14, 13, 9, 7, 4, 5, 4, 4, 4, 2, 4, 5, 8, 4], "percent_imaginary": 1.8}, "mean_frequency_cm-1": null, "zero_point_energy_meV_per_atom": null, "vibrational_entropy_J_per_K_mol_atoms": null, "isochoric_heat_capacity_J_per_K_mol_atoms": null}, "structure": {"cell": {"a": 3.93, "b": 14.476, "c": 10.099}, "sites": [["Ba", "4c", 0, 0.2544, 0.25], ["Cu", "8f", 0, 0.092, 0.5218], ["Cu", "8f", 0, 0.5026, 0.1267], ["S", "4c", 0, 0.9422, 0.25], ["S", "8f", 0, 0.3504, 0.5513]], "relaxed_in": "r²SCAN", "starting_structure": "a measured one from the Crystallography Open Database"}, "ground_state": {"method": "r²SCAN", "program": "our DFT code", "energy_above_hull_meV_per_atom": 9, "magnetic_order": "none"}, "notes_on_the_results": {"notes": ["With so small a gap the electrons are smeared by 0.15 eV, as a metal's are, which can put some of them across it.", "The band gap in r²SCAN is too small for Born charges, so the LO–TO splitting is left out near Γ, and the top of each band of modes may be too low. So may the highest frequency, and any gap between the bands may be too wide or not be real.", "There are imaginary modes at 5 of the 6 wavevectors that were calculated. The lowest calculated mode is 24i cm⁻¹ at q = (0, 0, 1/2). It has 83% of its kinetic energy on Cu, and moves the atoms mostly along a. Cu moves furthest. So the crystal would probably distort at 0 K, unless zero-point motion prevents it. Heat can make such a structure stable, which harmonic phonons can't show.", "The sums over the modes don't count as values, since they need every mode to be real. With every imaginary mode, which is 1.8% of all, taken as a real one of the same size, the sums over the zone give a mean frequency of 151 cm⁻¹, a zero-point energy of 28.0 meV per atom, and at 298 K an entropy of 39.5 and a heat capacity of 23.5 J/(K·mol of atoms).", "The dispersion's lines are in the reciprocal axes of the conventional cell, and run from Γ up to the wave that doubles the primitive cell. A point with * is interpolated, which is least sure for the lowest branches, and can make a real mode imaginary. On a superlattice under 10 Å across, a low mode with * can be off by half or more, as one was in our test of HfVGe. A mode with * that lies below the lowest calculated one may be the interpolation's own error. Without the LO–TO splitting, its longitudinal modes may be too low at ζ = 0, and any interpolated point is less sure."]}, "run_times": {"this_property": ["Our DFT code, r²SCAN single point (16 atoms, 192 k-points): 36 s on 4 vCPUs (AMD EPYC).", "Our DFT code, r²SCAN single point, 131 runs: from 20 s (16 atoms, 192 k-points) to 4.3 min (32 atoms, 192 k-points) on 16 vCPUs (AMD EPYC), summing to 4.4 h.", "phonopy, phonon spectrum and thermal properties from given force constants (16 atoms): 2 s on 4 vCPUs (AMD EPYC).", "phonopy, phonon density of states from given force constants (16 atoms): 2 s on 4 vCPUs (AMD EPYC).", "phonopy, phonon dispersion from given force constants (16 atoms): 2 s on 4 vCPUs (AMD EPYC).", "Together these used 70 vCPU-hours."]}}